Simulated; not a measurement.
{"material": "amorphous Zr₀.₈Sc₀.₂O₁.₁₆N₀.₅ on GaN", "family": "amorphous insulators on GaN and silicon carbide", "design": {"channel": "GaN", "host": "Zr", "guest": "Sc", "share": 0.2, "nitrogen": 0.3}, "what": "one cell of amorphous Zr₀.₈Sc₀.₂O₁.₁₆N₀.₅", "formula": "Sc8Zr32N20O46", "method": "Quenched from the melt with the learned potential PET-MAD, which also gave the vibrations, and relaxed with its cell in r²SCAN (our DFT code). The gap with vibrations is from one snapshot, so its difference from the gap at rest is noisy. A gap is at Γ. It passes over one filled level for every 20 anions, and up to as many empty ones that are spread over fewer than ten atoms. The optical permittivity is from r²SCAN in VASP.", "check_against_measurements": {"summary": "Barriers for holes were compared with 18 photoemission values from three groups, mostly of simple oxides on GaN. A change of insulator within one group's values was 0.63 eV off, against 1.03 eV for predicting no change, but among the metal oxides alone it was hardly better than predicting no change. Barriers for electrons failed the same check (1.6 eV off, no better than no change), and oxynitrides, the interface's own dipole and the other properties are unchecked.", "properties": {"barrier for holes": {"bar": "missed, with an error in a change of 0.63 eV, where 0.5 was allowed and predicting no change gives 1.03", "least_change_taken_as_resolved": "0.65 eV"}}, "failed": {"barrier for electrons": "an error in a change of 1.63 eV, against a bar of 0.50 and 1.60 for predicting no change"}}, "known_limit": "Against 12 measured cases on GaN and SiC, ten of this method's conduction edges were within about 0.8 eV, as often high as low. MgO's was about 3 eV too low, and that of an oxide of Al and Ti 1.5 eV too high. So a change in the barrier for electrons between insulators was no better than predicting none.", "caveats": ["By our own rule, a cell is partly crystallised if its cations' strongest Bragg peak is over half a perfect crystal's. Glassy ones have 0.15 to 0.4 of it, and some lie between.", "The hybrid's gaps of these glasses can miss those of real films by about 2 eV either way. Silica's is 9.9 eV against a measured 8.9 (Afanas'ev and Stesmans, 2000), and MgO's barriers on GaN are 2.3 eV for holes and 0.1 for electrons, against a measured 1.2 and 2.8 (Supardan and colleagues, 2019)."], "quench_ps": 13.8, "partly_crystallised": false, "density_g_cm3": 5.216, "optical_permittivity_zz": 5.515, "gap_ev": {"r2scan": 2.946, "hse06": 3.762, "dielectric_dependent_pbe0": 3.966, "dielectric_dependent_pbe0_with_vibrations": 3.908}, "cations": {"Sc": {"anions_around": 6.0, "median_bond_angstrom": 2.131}, "Zr": {"anions_around": 6.281, "median_bond_angstrom": 2.16}}, "largest_force_left_ev_angstrom": 0.04, "structure_from_learned_potential": {"lattice_angstrom": [[11.093, 0.0, 0.0], [0.0, 11.093, 0.0], [0.0, 0.0, 11.093]], "sites_fractional": [["O", 0.9641, 0.2859, 0.8606], ["O", 0.8509, 0.6068, 0.1397], ["O", 0.0353, 0.5724, 0.8551], ["O", 0.3408, 0.0126, 0.8225], ["N", 0.4557, 0.8644, 0.6252], ["N", 0.5979, 0.7687, 0.1675], ["Zr", 0.2325, 0.4316, 0.5875], ["Zr", 0.997, 0.1723, 0.722], ["Zr", 0.9559, 0.9369, 0.4072], ["O", 0.1377, 0.0249, 0.4268], ["Zr", 0.1876, 0.6716, 0.9013], ["O", 0.8033, 0.0484, 0.363], ["N", 0.8372, 0.7987, 0.3944], ["Zr", 0.8492, 0.3149, 0.9968], ["Zr", 0.6713, 0.4437, 0.3925], ["O", 0.7991, 0.7275, 0.6557], ["Zr", 0.3333, 0.7207, 0.6586], ["Zr", 0.1576, 0.2473, 0.1195], ["N", 0.3104, 0.583, 0.7829], ["O", 0.3452, 0.5808, 0.538], ["Sc", 0.4543, 0.327, 0.9743], ["Zr", 0.9583, 0.4671, 0.239], ["Zr", 0.508, 0.6882, 0.3167], ["O", 0.1543, 0.0857, 0.6874], ["N", 0.3368, 0.0219, 0.0929], ["N", 0.5694, 0.2477, 0.0855], ["Zr", 0.1942, 0.7021, 0.3543], ["O", 0.5545, 0.438, 0.8072], ["O", 0.8025, 0.2965, 0.6574], ["N", 0.0759, 0.8438, 0.2873], ["Sc", 0.1485, 0.9222, 0.6189], ["O", 0.2147, 0.5142, 0.9994], ["O", 0.1915, 0.8023, 0.7527], ["O", 0.9762, 0.8829, 0.5886], ["Zr", 0.9083, 0.6651, 0.5088], ["N", 0.3896, 0.338, 0.6559], ["Sc", 0.4923, 0.5016, 0.6348], ["N", 0.8177, 0.1503, 0.0897], ["O", 0.4337, 0.0933, 0.3791], ["Sc", 0.1096, 0.4004, 0.8822], ["N", 0.8404, 0.8742, 0.1313], ["O", 0.5956, 0.6046, 0.4797], ["O", 0.783, 0.4741, 0.9372], ["Zr", 0.8496, 0.8954, 0.747], ["Zr", 0.4071, 0.9297, 0.4504], ["Zr", 0.9161, 0.3814, 0.5324], ["Sc", 0.3261, 0.5037, 0.1356], ["N", 0.2174, 0.2164, 0.9256], ["O", 0.0136, 0.0099, 0.8627], ["N", 0.0919, 0.0643, 0.1021], ["Zr", 0.9884, 0.7419, 0.1533], ["O", 0.0862, 0.6607, 0.4969], ["Zr", 0.6212, 0.7721, 0.5874], ["Zr", 0.127, 0.2206, 0.4165], ["O", 0.856, 0.7651, 0.8832], ["O", 0.0987, 0.7938, 0.0208], ["O", 0.5078, 0.1787, 0.8433], ["O", 0.849, 0.0654, 0.6868], ["N", 0.6067, 0.0421, 0.1915], ["O", 0.5965, 0.3776, 0.5521], ["O", 0.9056, 0.5245, 0.6462], ["O", 0.6696, 0.9111, 0.707], ["Zr", 0.9242, 0.0113, 0.0321], ["Sc", 0.787, 0.1464, 0.535], ["O", 0.7284, 0.2289, 0.8816], ["O", 0.3634, 0.734, 0.989], ["O", 0.0417, 0.295, 0.2728], ["O", 0.2894, 0.3002, 0.4559], ["Zr", 0.4613, 0.2362, 0.5037], ["O", 0.6454, 0.6589, 0.9452], ["Sc", 0.8611, 0.594, 0.8121], ["Zr", 0.2038, 0.9792, 0.2364], ["N", 0.8536, 0.5105, 0.4018], ["Zr", 0.4347, 0.1713, 0.2053], ["O", 0.0194, 0.3734, 0.0636], ["O", 0.4858, 0.5011, 0.0361], ["O", 0.3458, 0.6012, 0.2886], ["O", 0.2371, 0.1598, 0.269], ["Zr", 0.7034, 0.8957, 0.2781], ["O", 0.3831, 0.0928, 0.6044], ["N", 0.1429, 0.3254, 0.7081], ["Zr", 0.4366, 0.866, 0.0946], ["N", 0.5719, 0.843, 0.4151], ["Zr", 0.7154, 0.1967, 0.2417], ["O", 0.257, 0.8238, 0.5091], ["O", 0.5255, 0.6659, 0.7104], ["O", 0.7782, 0.2855, 0.4083], ["O", 0.7761, 0.9787, 0.9126], ["O", 0.0881, 0.4076, 0.473], ["Zr", 0.6381, 0.1025, 0.9922], ["Zr", 0.6833, 0.5418, 0.0882], ["Zr", 0.7124, 0.8201, 0.9981], ["Zr", 0.5021, 0.0083, 0.7298], ["O", 0.7759, 0.382, 0.1731], ["Sc", 0.4743, 0.6066, 0.885], ["N", 0.0851, 0.5966, 0.2373], ["O", 0.5555, 0.2833, 0.3342], ["O", 0.5574, 0.9275, 0.9549], ["N", 0.3493, 0.8426, 0.2801], ["O", 0.5965, 0.5329, 0.2535], ["Zr", 0.2023, 0.0315, 0.9415], ["Zr", 0.2908, 0.2023, 0.7443], ["O", 0.6055, 0.1439, 0.6142], ["Zr", 0.6358, 0.2887, 0.7384], ["N", 0.3342, 0.3204, 0.1276], ["N", 0.9752, 0.1926, 0.5281]]}, "structure_after_r2scan": {"lattice_angstrom": [[10.834, -0.137, 0.217], [-0.137, 11.322, -0.27], [0.217, -0.27, 11.158]], "sites_fractional": [["O", 0.9627, 0.2622, 0.8697], ["O", 0.8465, 0.609, 0.1413], ["O", 0.0266, 0.5641, 0.8669], ["O", 0.3182, 0.0042, 0.7981], ["N", 0.4581, 0.8693, 0.619], ["N", 0.5985, 0.7545, 0.1676], ["Zr", 0.252, 0.4365, 0.6154], ["Zr", 0.9994, 0.1825, 0.7047], ["Zr", 0.9541, 0.9402, 0.4459], ["O", 0.117, 0.046, 0.4091], ["Zr", 0.1859, 0.6603, 0.9051], ["O", 0.8094, 0.0492, 0.3673], ["N", 0.8129, 0.8116, 0.4296], ["Zr", 0.8353, 0.3043, 0.9962], ["Zr", 0.6816, 0.4388, 0.3721], ["O", 0.7877, 0.7308, 0.6665], ["Zr", 0.3386, 0.7188, 0.652], ["Zr", 0.1513, 0.2549, 0.1233], ["N", 0.3113, 0.572, 0.7662], ["O", 0.3604, 0.5825, 0.5283], ["Sc", 0.4229, 0.3107, 0.981], ["Zr", 0.9582, 0.476, 0.2291], ["Zr", 0.5116, 0.6761, 0.323], ["O", 0.1535, 0.0947, 0.6637], ["N", 0.3387, 0.0101, 0.0945], ["N", 0.5429, 0.2275, 0.0744], ["Zr", 0.1846, 0.7126, 0.3511], ["O", 0.5882, 0.4657, 0.7756], ["O", 0.8071, 0.2979, 0.6648], ["N", 0.0565, 0.8457, 0.2992], ["Sc", 0.1508, 0.9203, 0.6844], ["O", 0.2216, 0.5005, 0.9863], ["O", 0.2033, 0.7832, 0.774], ["O", 0.9923, 0.8566, 0.605], ["Zr", 0.9025, 0.6702, 0.5173], ["N", 0.4077, 0.3371, 0.6623], ["Sc", 0.5171, 0.5136, 0.6168], ["N", 0.8153, 0.1443, 0.085], ["O", 0.4242, 0.0928, 0.3774], ["Sc", 0.099, 0.3974, 0.89], ["N", 0.8396, 0.875, 0.1276], ["O", 0.612, 0.6082, 0.4704], ["O", 0.7797, 0.4635, 0.9439], ["Zr", 0.8513, 0.8941, 0.7456], ["Zr", 0.3931, 0.9353, 0.4547], ["Zr", 0.9194, 0.3947, 0.5307], ["Sc", 0.3254, 0.5147, 0.128], ["N", 0.2358, 0.216, 0.936], ["O", 0.0228, 0.9829, 0.8427], ["N", 0.0876, 0.0671, 0.0978], ["Zr", 0.9848, 0.7456, 0.1529], ["O", 0.0806, 0.6597, 0.4892], ["Zr", 0.63, 0.7868, 0.575], ["Zr", 0.1354, 0.2399, 0.4162], ["O", 0.8617, 0.7669, 0.882], ["O", 0.1052, 0.7933, 0.0248], ["O", 0.4841, 0.1828, 0.8258], ["O", 0.8774, 0.0448, 0.6374], ["N", 0.614, 0.0371, 0.2004], ["O", 0.6066, 0.3799, 0.531], ["O", 0.8955, 0.5354, 0.6491], ["O", 0.6735, 0.9287, 0.6965], ["Zr", 0.9284, 0.0034, 0.0206], ["Sc", 0.7909, 0.1571, 0.5325], ["O", 0.7096, 0.222, 0.8821], ["O", 0.3637, 0.7118, 0.9992], ["O", 0.0494, 0.321, 0.2823], ["O", 0.3052, 0.3061, 0.4592], ["Zr", 0.4693, 0.2364, 0.5009], ["O", 0.6567, 0.6502, 0.937], ["Sc", 0.8442, 0.5955, 0.8202], ["Zr", 0.1854, 0.9829, 0.2413], ["N", 0.8605, 0.5147, 0.3993], ["Zr", 0.428, 0.1791, 0.2146], ["O", 0.0111, 0.3711, 0.0661], ["O", 0.4879, 0.4875, 0.0164], ["O", 0.3426, 0.6167, 0.2805], ["O", 0.2322, 0.1656, 0.261], ["Zr", 0.7024, 0.8949, 0.2854], ["O", 0.3892, 0.0933, 0.5971], ["N", 0.1506, 0.3229, 0.7221], ["Zr", 0.4261, 0.85, 0.1087], ["N", 0.5578, 0.8427, 0.407], ["Zr", 0.7305, 0.1804, 0.2535], ["O", 0.2444, 0.8354, 0.5303], ["O", 0.5257, 0.6797, 0.7023], ["O", 0.7891, 0.2865, 0.4053], ["O", 0.7748, 0.974, 0.9088], ["O", 0.1038, 0.4184, 0.5013], ["Zr", 0.635, 0.0874, 0.0078], ["Zr", 0.676, 0.5422, 0.084], ["Zr", 0.7104, 0.8141, 0.9996], ["Zr", 0.5043, 0.016, 0.7159], ["O", 0.7702, 0.3805, 0.1814], ["Sc", 0.4806, 0.5972, 0.8715], ["N", 0.0893, 0.607, 0.2213], ["O", 0.5645, 0.2714, 0.3246], ["O", 0.5546, 0.9127, 0.972], ["N", 0.3248, 0.8552, 0.2842], ["O", 0.5835, 0.5212, 0.2475], ["Zr", 0.2235, 0.0342, 0.9572], ["Zr", 0.2947, 0.1993, 0.7426], ["O", 0.6124, 0.1515, 0.6085], ["Zr", 0.6304, 0.2954, 0.7408], ["N", 0.3244, 0.3349, 0.1447], ["N", 0.9801, 0.2186, 0.5266]]}, "run_times": ["r²SCAN and HSE06 on the channel's crystal in our DFT code (4 atoms): 11 s on 16 vCPUs (Intel Xeon).", "melt, quench and vibrations of the glass with PET-MAD, 6 runs (106 atoms): 1,430 to 2,281 s each on 4 vCPUs (AMD EPYC, Intel Xeon).", "r²SCAN relaxation of the glass in our DFT code, 6 runs (106 atoms): 239 to 864 s each on 16 vCPUs (Intel Xeon).", "levels of the glass in our DFT code, once with HSE06 and twice with dielectric-dependent PBE0, 6 runs (106 atoms): 340 to 555 s each on 16 vCPUs (Intel Xeon).", "melt and quench of the insulator on the channel with PET-MAD, 10 runs (282 atoms): 1,358 to 2,262 s each on 16 vCPUs (AMD EPYC).", "r²SCAN relaxation of the stack in our DFT code, 10 runs (372 atoms): 387 to 664 s each on 16 vCPUs (Intel Xeon)."]}